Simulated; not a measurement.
{"formula": "Ag2PdF4", "space_group": "I4/mmm", "property": "band gap", "method": {"name": "HSE06, without phonons or spin–orbit coupling, but for the values that name the coupling", "program": "dft", "known_error": "We have no test on such crystals, and in our tests on nine compounds of Pd, Pt or Ir without moments, none an oxide, fluoride or chloride, HSE06 missed the measured gap by 0.3 eV on average, either way."}, "notes": ["If this gap lies between the filled and the empty d levels of Pd, excitations within that shell can absorb light far below it.", "Coordinates of k are in the reciprocal axes of the conventional cell."], "caution": "The crystal's structure or ground state is in some doubt; see the notes after the results.", "structure": {"cell": {"a": 5.867, "c": 6.097}, "sites": [["Ag", "4d", 0, 0.5, 0.25], ["Pd", "2a", 0, 0, 0], ["F", "8h", 0.2377, 0.2377, 0]], "relaxed_in": "r²SCAN", "starting_structure": "a calculated one, made by putting other elements into a structure from the Materials Project or the Crystallography Open Database and relaxing it with the learned potential PET-OMat"}, "values": {"band_gap_eV": 3.3, "gap_type": "indirect", "valence_top_at": "zone-boundary point k = (0.5, 0.5, 0)", "conduction_bottom_at": "Γ", "least_direct_gap_eV": 3.63, "least_direct_gap_at": "Γ", "band_gap_with_spin_orbit_eV": 3.24}, "ground_state": {"method": "r²SCAN", "program": "dft", "energy_above_hull_meV_per_atom": 39, "band_gap_eV": 1.94, "magnetic_order": "none"}, "notes_on_the_results": {"notes": ["The gap with spin–orbit coupling is HSE06's, less the 0.06 eV that the coupling takes from the gap in r²SCAN on this structure.", "The remaining notes are on the crystal's structure and ground state.", "The crystal's relaxation moved far from the starting structure.", "The crystal's relaxation began in space group Cmce with 14 atoms in the primitive cell, and ended within 0.03 Å of the higher symmetry of space group I4/mmm.", "The crystal lies 39 meV per atom above another structure of this formula, one built by analogy with a form of Ag₂NiF₄, in space group P2_1/c."]}, "run_times": {"this_property": ["HSE06 single point with band energies (7 atoms, 5×5×5 k-mesh, bands at 5 k-points): 16 s on 16 vCPUs (AMD EPYC).", "r²SCAN+SOC single point with band energies (7 atoms, 5×5×5 k-mesh, with a search for the band edges over many further k-points): 9 s on 16 vCPUs (AMD EPYC).", "Together these used 6.7 vCPU-minutes.", "Of these, the runs added for a study of the band edges with spin–orbit coupling (methods run: r²SCAN+SOC) used 2.4 vCPU-minutes.", "A calculation may also rest on runs that weren't added for it."]}}